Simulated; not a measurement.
{"property": "capture of carriers at a defect's level", "host": "In₀.₅Ga₀.₅As, with In and Ga in alternate (001) planes (the real alloy is mostly random)", "formula": "InGaAs2", "space_group": "P-4m2", "defect": "As on a site of In", "symbol": "As_In", "level": "(+2/+1)", "series": ["Capture at the levels of As_In in In₀.₅Ga₀.₅As, with In and Ga in alternate (001) planes (the real alloy is mostly random)", "Capture at the (+2/+1) level of As_In in In₀.₅Ga₀.₅As, with In and Ga in alternate (001) planes (the real alloy is mostly random), alone and with a neighbouring defect", "Capture at the (+2/+1) level of defects on a site of In in In₀.₅Ga₀.₅As, with In and Ga in alternate (001) planes (the real alloy is mostly random)", "Capture at the (+2/+1) level of As on a cation's site, in several hosts"], "method": "Every value is calculated by DFT, and not measured, in our plane-wave PAW DFT code. Each is under its method's name: the screened hybrid HSE06; DD-r²SCAN, which is r²SCAN with a share of 1/ε∞ = 0.086 of unscreened exact exchange; the middle-range hybrid HISS; or plain r²SCAN, whose gap is too narrow. The cell has 216 sites, on r²SCAN's lattice, with one mean-value k-point and smooth cutoffs centred on 300 eV (HSE06 and HISS) and 360 eV (DD-r²SCAN and r²SCAN). The defect's runs and the band edges take large frozen cores for As. Each charge's start came from a search of many sites, shapes and spins in r²SCAN and HSE06. HSE06 relaxed those starts. To find two states that a downhill path joins, one charge's structure is then given the other charge and relaxed. Each method relaxed both states at those spins, and followed each along the line through the minima, with closed shells kept unpolarised. Lower electronic states were searched for at both minima's structures, and not at the other points. The points take a looser SCF tolerance than the default, which moved a test's energy by under 0.2 meV. Where the carrier leaves its orbital on the defect, the difference of the two curves is extended as a straight line. Levels have Kumagai and Oba's correction (Phys. Rev. B 89, 195205), and count from that method's own band edges. The ions beyond the cell are added, as a second vibration that a point charge displaces, to the relaxation energies, Huang–Rhys factors, light, barriers and cross-sections. Cross-sections follow Alkauskas, Yan and Van de Walle (Phys. Rev. B 90, 075202), on each method's anharmonic curves. All take HSE06's electron–phonon coupling with the bands within 26 meV of the edge, uncorrected for the cell's charge, and a point charge's Sommerfeld factor at HSE06's harmonic mean mass. That analysis is by our own code. There is no spin–orbit coupling, dispersion term, vibrational entropy or narrowing of the gap by vibrations.", "lab_check": {"result": "This kind missed most of the marks that were set before it was compared with measurements. Only its levels passed. The figures are HSE06's, mostly for Si, Ge and GaN, and no gate oxide or silicon nitride was checked.", "levels": "Passed in HSE06 and DD-r²SCAN, and missed in the other two. 55 of 57 were found, and missed by 0.13 eV on average (10% of the gap), and by up to 0.67. DD-r²SCAN's missed by 0.13, HISS's by 0.18 and r²SCAN's by 0.28. Differences within a host missed by 0.14 eV, which is 90% of their mean size, though those over 0.2 eV had the right sign in 93% of pairs. The only three in oxides (Ga₂O₃ and ZnO) were all about 0.4 eV too shallow (34 to 71% of their depth). HSE06's gaps of GaN and AlN are 8% too narrow, and the other hybrids' 5 to 16% too wide. Oxides' gaps may be further off.", "relaxation_energies": "Missed. 20 were too large by 0.17 eV on average (53% of the measured mean), as an offset and not a factor, and the other hybrids' were larger still. In GaN about 0.07 eV of that comes from how the measured ones are defined. Changes within a host were good to 28%, and those over 0.1 eV had the right sign in 96% of pairs. Ten phonon energies were 37% too low, largely as they leave out the ions beyond the cell.", "light": "Missed. All 16 energies were too low, by 0.45 eV on average (17%; DD-r²SCAN's missed by 12% and HISS's by 11%) and by up to 1.3 in ZnO, though changes over 0.2 eV within a host all had the right sign. Ten widths in GaN were within 11% on average, but their order was unreliable.", "cross_sections": "Missed badly. 30 of 44 got a value. The 16 that release under three times their relaxation energy were off by a median factor of 10, and by up to 10⁵. The other 14 were off by a median factor of about 6,000, and by up to 10¹⁰ or more, nearly all too low, as were all 7 at attractive centres.", "barriers": "Missed. The cross-sections' own had a value for only 11, which missed by 0.02 eV on average, or as much as their size. Of the 16 classical barriers on the curves, 8 were under 0.1 eV, and the rest were 0.12 to 2.3 eV. So a high barrier or a small cross-section here doesn't show that the real capture is slow."}, "known_error": "A random sample, of 69 levels of 25 defects, was repeated in HSE06 in a cell about twice as large, at one k-point. In gaps over 2 eV the levels moved by 0.3% of the gap on average, the relaxation energies by 1.5% of their mean and the barriers by 5% of theirs. In narrower gaps those were 1.3%, 7% and 27%, the last mostly in a few cases. Cross-sections typically moved under twofold, but at worst by over 10⁵ (in Ge). By the later, fuller set of those repeats, about one in nine distances between the minima, and one in seven Huang–Rhys factors, moved by 10% or more. Searching 26 crossings in all coordinates changed their barriers by about 20% of their mean, and lowered 5 by over 0.1 eV. In a small cell, VASP's HSE06 repeated 172 sums of the two relaxation energies to 0.3% of their mean in the wider gaps, and to 0.5% in the narrower. In one more it ended in another electronic state, and was 55% higher. A barrier that rests on an extended curve is rough. Searching 47 defects again, with three times the random moves, found a state that was over 0.1 eV lower at 5 of their 154 stable charges (3%), all in oxides.", "definitions": "Q is the mass-weighted distance along the straight line from the higher charge's minimum (x = 0) to the lower's (x = 1). A charge's relaxation energy is its energy at the other's structure above its own minimum. Its phonon energy is from the cell's curvature along Q about that minimum, and its Huang–Rhys factor counts the phonons in its relaxation. A barrier on the curves is the least classical energy at which the two states meet, with the carrier at its band's edge. Tunnelling or a crossing off the line can make a real activation energy far lower, and a repulsive centre's field adds to it. Marcus's is (released − λ)²/4λ, for the mean relaxation energy λ, where the two are within twofold. A capture is inverted if it releases more than the final charge's relaxation energy. Light's energies are vertical ones, between the level and that band's edge. They're given where they lie in the gap and both charges keep the carrier on the defect, and don't show that it glows. A width is at half height, for a Gaussian. It takes one vibration along the line for all those in the cell, and so is narrower than they would give wherever soft and stiff ones both take part. A cross-section is for direct capture by many phonons alone, into one final structure, and is the coefficient over √(3kT/m), with the density-of-states mass. It leaves out capture through excited or hydrogen-like states, other vibrations, Auger capture and light, so a real one can be far larger. The carrier is taken to be in its band, though many oxides trap holes by themselves. A host's atom between the sites, with an empty site beside it, has sometimes just swung aside by about 1 Å, with its bonds whole. A small v is a vacancy.", "notes_with_values_in_HSE06_unless_they_name_another_method": ["Some of these results are doubtful; see the notes after them."], "band_gap_eV": {"HSE06": 0.63, "DD-r²SCAN": 0.65, "HISS": 0.95, "r²SCAN": 0.3}, "level_above_valence_band_eV": {"HSE06": 0.39, "DD-r²SCAN": 0.33, "HISS": 0.57, "r²SCAN": 0.13}, "distance_between_the_minima_u½Å": {"HSE06": 2.16, "DD-r²SCAN": 2.2, "HISS": 2.2, "r²SCAN": 2.12}, "longest_move_of_an_atom_Å": {"HSE06": 0.1, "DD-r²SCAN": 0.1, "HISS": 0.1, "r²SCAN": 0.1}, "part_of_each_relaxation_energy_from_ions_beyond_the_cell_eV": 0.02, "states": [{"charge": 2, "net_spin_μB": 0, "structure_in_HSE06": "One As lies on a 4-fold site of In, with 4 As at 2.49 Å.", "relaxation_energy_eV": {"HSE06": 0.17, "DD-r²SCAN": 0.17, "HISS": 0.19, "r²SCAN": 0.15}, "phonon_energy_meV": {"HSE06": 17, "DD-r²SCAN": 16, "HISS": 18, "r²SCAN": 16}, "Huang_Rhys_factor": {"HSE06": 9.5, "DD-r²SCAN": 9.7, "HISS": 10.0, "r²SCAN": 8.8}}, {"charge": 1, "net_spin_μB": 1, "structure_in_HSE06": "One As lies on a 4-fold site of In, with 4 As at 2.55 to 2.57 Å.", "relaxation_energy_eV": {"HSE06": 0.17, "DD-r²SCAN": 0.18, "HISS": 0.2, "r²SCAN": 0.16}, "phonon_energy_meV": {"HSE06": 17, "DD-r²SCAN": 17, "HISS": 18, "r²SCAN": 16}, "Huang_Rhys_factor": {"HSE06": 9.8, "DD-r²SCAN": 10.0, "HISS": 11.0, "r²SCAN": 9.2}}], "electron_capture": {"reaction": "As_In(+2) + e⁻ → As_In(+1)", "centre": "attractive", "energy_released_eV": {"HSE06": 0.24, "DD-r²SCAN": 0.32, "HISS": 0.38, "r²SCAN": 0.17}, "barrier_on_the_curves_eV": {"HSE06": 0.01, "DD-r²SCAN": 0.03, "HISS": 0.04, "r²SCAN": 0.0}, "Marcus's_barrier_eV": {"HSE06": 0.01, "DD-r²SCAN": 0.03, "HISS": 0.04, "r²SCAN": 0.0}, "emitted_light_eV": {"HSE06": 0.07, "DD-r²SCAN": 0.15, "HISS": 0.18}, "absorbed_light_that_frees_the_carrier_eV": {"HSE06": 0.4, "DD-r²SCAN": 0.49, "HISS": 0.57}, "direct_multiphonon_cross_section_at_300_K_cm²": {"HSE06": 3.3e-13, "DD-r²SCAN": 1.8e-13, "HISS": 1.3e-13, "r²SCAN": 3.3e-13}, "its_range_among_the_hybrids_in_decades": 0.4, "in_HSE06": {"coupling_eV_per_u½Å": 0.062, "coupling_taken_at": "As_In(+1)", "Sommerfeld_factor_at_300_K": 4.6, "coefficient_at_300_K_cm³_per_s": 2e-05, "cross_section_cm²": {"150 K": 6.8e-13, "450 K": 2e-13}, "its_activation_energy_near_300_K_eV": -0.03}}, "hole_capture": {"reaction": "As_In(+1) + h⁺ → As_In(+2)", "centre": "repulsive", "energy_released_eV": {"HSE06": 0.39, "DD-r²SCAN": 0.33, "HISS": 0.57, "r²SCAN": 0.13}, "barrier_on_the_curves_eV": {"HSE06": 0.08, "DD-r²SCAN": 0.04, "HISS": 0.22, "r²SCAN": 0.0}, "Marcus's_barrier_eV": {"HSE06": 0.07, "DD-r²SCAN": 0.04, "HISS": 0.18, "r²SCAN": 0.0}, "emitted_light_eV": {"HSE06": 0.23, "DD-r²SCAN": 0.16, "HISS": 0.38}, "its_width_at_0_K_eV": {"HSE06": 0.13, "DD-r²SCAN": 0.13, "HISS": 0.14}, "absorbed_light_that_frees_the_carrier_eV": {"HSE06": 0.56, "DD-r²SCAN": 0.5, "HISS": 0.77, "r²SCAN": 0.28}, "doubts_on_the_cross_section": "With the coupling at As_In(+1) instead, HSE06 gives 3.5e-19 cm².", "direct_multiphonon_cross_section_at_300_K_cm²": {"HSE06": 3.6e-18, "DD-r²SCAN": 1.2e-17, "HISS": 7.7e-20, "r²SCAN": 2.3e-17}, "its_range_among_the_hybrids_in_decades": 2.2, "in_HSE06": {"coupling_eV_per_u½Å": 0.0015, "coupling_taken_at": "As_In(+2)", "Sommerfeld_factor_at_300_K": 0.19, "coefficient_at_300_K_cm³_per_s": 6.3e-11, "cross_section_cm²": {"150 K": 5.6e-19, "450 K": 8.2e-18}, "its_activation_energy_near_300_K_eV": 0.06}}, "agreement_between_methods": {"the_level_lies": {"in the gap's upper half": "HSE06, DD-r²SCAN and HISS", "in the gap's lower half": "r²SCAN"}, "the_lower_barrier_on_the_curves_is": {"the electron's": "HSE06 and HISS", "neither, within 0.05 eV or both too high": "DD-r²SCAN and r²SCAN"}, "the_electron's_capture_is": {"inverted": "HSE06, DD-r²SCAN, HISS and r²SCAN"}, "the_hole's_capture_is": {"inverted": "HSE06, DD-r²SCAN and HISS", "not inverted": "r²SCAN"}, "range_of_λ_among_the_hybrids_as_percent_of_its_mean": 14}, "atoms_in_HSE06": {"orbital_that_takes_the_carrier": "By Löwdin's projections at x = 0.5 and one k-point, which can make like atoms differ, it has 14% on As1 (mostly s), 14% on As4 (mostly p), 13% on As2 (mostly p), 13% on As3 (mostly p) and 11% on As5 (mostly p), and 9% on the half of the atoms that is furthest from the defect.", "bonds_and_near_distances_that_change_most_Å_from_+2_to_+1": ["As4–As1 2.492 → 2.571", "As2–As1 2.491 → 2.563", "As3–As1 2.491 → 2.562", "Ga2–As4 2.580 → 2.523", "Ga3–As4 2.580 → 2.523", "Ga1–As2 2.580 → 2.524"], "columns": "atom | place at x = 0, in Å from the defect's middle | move to x = 1, in Å | moments at x = 0 and 1, in μB | Bader charges likewise", "nearest_atoms": ["As1 | 0.00 0.00 0.00 | 0.00 -0.01 0.00 | 0.00 0.06 | 0.04 0.16", "As2 | -1.98 -0.01 -1.51 | -0.05 0.02 -0.06 | 0.00 0.15 | -0.51 -0.60", "As3 | 1.99 -0.01 -1.51 | 0.04 0.02 -0.06 | 0.00 0.15 | -0.51 -0.60", "As4 | 0.00 -1.99 1.50 | 0.00 -0.04 0.09 | 0.00 0.16 | -0.51 -0.60", "As5 | 0.00 1.99 1.50 | 0.00 0.02 0.04 | 0.00 0.12 | -0.52 -0.60", "Ga1 | -2.03 2.13 -2.95 | -0.03 -0.02 -0.02 | 0.00 0.01 | 0.81 0.82", "Ga2 | 2.13 -2.03 2.95 | -0.02 -0.03 0.02 | 0.00 0.01 | 0.81 0.82", "Ga3 | -2.13 -2.04 2.95 | 0.02 -0.03 0.02 | 0.00 0.01 | 0.81 0.82"]}, "curves_in_HSE06": {"columns": "x | Q in u½Å | the cell's energy in eV above its own minimum, of As_In(+2) | of As_In(+1). Brackets mark a point that the curve leaves out, as one charge's electrons are changing their state there or before it, and a dash one that wasn't obtained.", "points": ["-3.85 | -8.30 | 2.621 | –", "-2.89 | -6.23 | 1.417 | –", "-1.93 | -4.17 | 0.614 | (1.261)", "-0.96 | -2.06 | 0.145 | 0.585", "0.00 | 0.00 | 0.000 | 0.154", "0.25 | 0.54 | 0.009 | 0.087", "0.50 | 1.08 | 0.037 | 0.039", "0.75 | 1.62 | 0.084 | 0.010", "1.00 | 2.16 | 0.148 | 0.000", "1.95 | 4.21 | 0.555 | 0.140", "2.97 | 6.42 | 1.265 | 0.600", "4.02 | 8.67 | (2.233) | 1.401", "5.11 | 11.03 | – | 2.602"]}, "host_crystal": {"primitive_cell_Å": ["4.1530 0.0000 0.0000", "0.0000 4.1530 0.0000", "0.0000 0.0000 5.9224"], "supercell_matrix": [[3, -3, 0], [3, 3, 0], [0, 0, 3]], "nearest_image_Å": 17.6, "means_over_directions_in_HSE06": {"optical_permittivity": 11.64, "static_permittivity": 14.2, "mean_longitudinal_optical_phonon_meV": 32}, "masses_of_one_band_and_valley_in_HSE06": {"electron": {"density_of_states": 0.037, "harmonic_mean": 0.037}, "hole": {"density_of_states": 0.45, "harmonic_mean": 0.088}}}, "notes_on_the_results": {"notes_with_values_in_HSE06_unless_they_name_another_method": ["In this host bonds that should be equal can come out slightly unequal. "]}, "run_times": ["HSE06 relaxation and search for lower electronic states in our DFT code (216 atoms): 24 s on one H100.", "HSE06 relaxation and search for lower electronic states in our DFT code, 2 runs (216 atoms): 31 to 37 s each on one H200.", "HSE06 in our DFT code: both charges' relaxations, the points of both curves, and the searches for lower electronic states (216 atoms): 220 s on one H200.", "HSE06 relaxation of the perfect supercell, and band edges in the primitive cell, in our DFT code (216 atoms): 19 s on one H200.", "HSE06 electron–phonon couplings with the band edges in our DFT code (216 atoms): 171 s on one H200.", "DD-r²SCAN in our DFT code: both charges' relaxations, the points of both curves, and the searches for lower electronic states (216 atoms): 303 s on one H200.", "DD-r²SCAN relaxation of the perfect supercell, and band edges in the primitive cell, in our DFT code (216 atoms): 24 s on one H200.", "HISS in our DFT code: both charges' relaxations, the points of both curves, and the searches for lower electronic states (216 atoms): 264 s on one H200.", "HISS relaxation of the perfect supercell, and band edges in the primitive cell, in our DFT code (216 atoms): 28 s on one H200.", "r²SCAN in our DFT code: both charges' relaxations, the points of both curves, and the searches for lower electronic states (216 atoms): 1,161 s on 32 vCPUs (AMD EPYC).", "r²SCAN relaxation of the perfect supercell, and band edges in the primitive cell, in our DFT code (216 atoms): 65 s on 32 vCPUs (AMD EPYC)."]}